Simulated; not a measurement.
{"formula": "Sn2Ta2O7", "space_group": "Fd-3m", "property": "Bader charges", "method": {"name": "r²SCAN, with Bader's analysis of the density", "program": "our DFT code", "known_error": "In our tests on over 100 crystals, our DFT code's and VASP's mean charges of an element differed by 0.01 e in the median, and by about 0.3 e at most, in perchlorates, where our DFT code's match a calculation with all the electrons."}, "notes": ["Sites are numbered by element in the order of the structure's list, and are given only where an element's atoms differ by 0.05 e or more.", "A Bader charge is not an oxidation state: in a salt it's usually smaller, and in an alloy it also counts how the atoms share the space.", "Our own script averages the atoms' charges, and gives any maximum of the density on a bond between two like atoms of a non-metal or metalloid to those atoms.", "The values leave out spin–orbit coupling.", "The remaining notes are on the crystal's structure and ground state.", "The gap in r²SCAN is typically 20 to 30% too narrow, by our tests."], "structure": {"origin_choice": 2, "cell": {"a": 10.629}, "sites": [["Sn", "16c", 0, 0, 0], ["Ta", "16d", 0.5, 0.5, 0.5], ["O", "8a", 0.125, 0.125, 0.125], ["O", "48f", 0.4377, 0.125, 0.125]], "relaxed_in": "r²SCAN", "starting_structure": "a calculated one from the Materials Project"}, "values": {"mean_charges_e": {"Sn": 1.51, "Ta": 3.03, "O": -1.3}, "charges_of_unlike_sites_e": {"O1": -1.35, "O2": -1.29}, "mean_basin_volumes_Å3": {"Sn": 18.6, "Ta": 9.1, "O": 13.5}}, "ground_state": {"method": "r²SCAN", "program": "our DFT code", "energy_above_hull_meV_per_atom": 137, "magnetic_order": "none"}, "run_times": {"this_property": ["Our DFT code, r²SCAN single point with Bader charges (22 atoms, 5×5×5 k-mesh): 15 s on 4 vCPUs (AMD EPYC)."]}}